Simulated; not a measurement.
{"material": "Al2Lu", "structure_type": "C15", "space_group": "Fd-3m (227)", "method": "Plane-wave PAW DFT, on a perfect, fully ordered crystal. r²SCAN, PBEsol and RPBE each relaxed it at 0 K within its space group, and searched its primitive cell for a lower electronic or magnetic state. Each keeps its own lattice. The main method is r²SCAN, whose lattice and moments any further method takes, with no such search. Spin–orbit coupling is left out unless it's named. The linearised Boltzmann equation was solved with harmonic phonons and their couplings from density-functional perturbation theory. It leaves out thermal expansion, anharmonicity, defects, and scattering by other electrons or by spins. A mean resistivity is that of the mean conductivity. A mean free path is the Fermi surface's ρλ over the resistivity, unless it's weighted by the current.", "lab_check": "This method missed its lab check. At room temperature the main method differed from the measured phonon-limited resistivities of 10 compounds by a factor of 1.6 on average (7 too low). Studies of one compound can differ by 70%. It differed from 16 less certain values, most of which include defects' resistance, by a factor of 1.9 on average (15 too low).", "conventional_cell_by_method": {"r²SCAN": {"a_A": 7.7037}, "PBEsol": {"a_A": 7.6715}, "RPBE": {"a_A": 7.8137}}, "primitive_cell_in_r²SCAN": {"vectors_A": [[0.0, 3.8518, 3.8518], [3.8518, 0.0, 3.8518], [3.8518, 3.8518, 0.0]], "fractional_sites": [["Lu", 0.0, 0.0, 0.0], ["Lu", 0.25, 0.25, 0.25], ["Al", 0.625, 0.625, 0.625], ["Al", 0.625, 0.125, 0.625], ["Al", 0.625, 0.625, 0.125], ["Al", 0.125, 0.625, 0.625]]}, "by_method": {"r²SCAN": {"resistivity_uohm_cm": {"295 K": 20.5, "373 K": 26.6, "673 K": 47.2}, "at_295_K": {"mean_free_path_nm": 6.86, "current_weighted_mean_free_path_nm": 8.06}, "on_the_0_K_Fermi_surface": {"electron_phonon_coupling": 0.346, "transport_coupling": 0.356, "log_mean_phonon_meV": 19.8, "squared_plasma_energy_eV2": 18.9}}, "PBEsol": {"resistivity_uohm_cm": {"295 K": 24.3, "373 K": 31.2, "673 K": 54.2}, "at_295_K": {"mean_free_path_nm": 5.72, "current_weighted_mean_free_path_nm": 6.85}, "on_the_0_K_Fermi_surface": {"electron_phonon_coupling": 0.373, "transport_coupling": 0.387, "log_mean_phonon_meV": 18.5, "squared_plasma_energy_eV2": 17.4}}, "RPBE": {"resistivity_uohm_cm": {"295 K": 23.0, "373 K": 29.6, "673 K": 51.9}, "at_295_K": {"mean_free_path_nm": 6.06, "current_weighted_mean_free_path_nm": 7.05}, "on_the_0_K_Fermi_surface": {"electron_phonon_coupling": 0.365, "transport_coupling": 0.379, "log_mean_phonon_meV": 18.5, "squared_plasma_energy_eV2": 18.0}}, "r²SCAN with spin–orbit coupling": {"resistivity_uohm_cm": {"295 K": 20.9, "373 K": 26.9, "673 K": 47.8}, "at_295_K": {"mean_free_path_nm": 6.82, "current_weighted_mean_free_path_nm": 8.0}, "on_the_0_K_Fermi_surface": {"electron_phonon_coupling": 0.348, "transport_coupling": 0.359, "log_mean_phonon_meV": 19.8, "squared_plasma_energy_eV2": 18.5}}}, "mean_resistivity_at_295_K": {"range_across_methods_as_percent_of_their_mean": 17.0, "over_copper's_in_the_same_functional": {"r²SCAN": 12.4, "PBEsol": 15.0, "RPBE": 12.4, "r²SCAN with spin–orbit coupling": 12.6}}, "convergence_in_r²SCAN_at_295_K": {"meshes": {"electrons": [12, 12, 12], "phonons": [3, 3, 3], "scattering": [12, 12, 12]}, "compared_with": "only a scattering mesh of half the divisions", "largest_change_of_the_resistivity_along_an_axis_percent": -0.5}, "run_times": ["r²SCAN relaxation of the crystal, with a search for lower electronic states, in the DFT code (6 atoms): 37 s on 16 vCPUs (AMD EPYC).", "PBEsol relaxation of the crystal, with a search for lower electronic states, in the DFT code (6 atoms): 24 s on 32 vCPUs (AMD EPYC).", "RPBE relaxation of the crystal, with a search for lower electronic states, in the DFT code (6 atoms): 30 s on 32 vCPUs (AMD EPYC).", "r²SCAN phonons and phonon-limited resistivity, in the DFT code, 2 runs (6 atoms): 347 to 494 s each on 32 vCPUs (Intel Xeon).", "PBEsol phonons and phonon-limited resistivity, in the DFT code, 2 runs (6 atoms): 227 to 262 s each on 32 vCPUs (AMD EPYC, Intel Xeon).", "RPBE phonons and phonon-limited resistivity, in the DFT code, 2 runs (6 atoms): 259 to 270 s each on 32 vCPUs (AMD EPYC, Intel Xeon).", "r²SCAN with spin–orbit coupling phonons and phonon-limited resistivity, in the DFT code, 2 runs (6 atoms): 1,379 to 1,688 s each on 32 vCPUs (AMD EPYC)."]}